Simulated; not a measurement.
{"formula": "CoPd2Se2", "space_group": "Ibam", "property": "surface energy and work function", "of": {"face": "(1 1 0)", "termination": "half a plane of Pd, with Se at 0.73 Å beneath it as cut"}, "method": {"name": "r²SCAN on a slab", "program": "dft", "known_error": "In our r²SCAN tests on four faces of Fe and Ni, work functions were 0.25 to 1.0 eV too low, and Fe's mean surface energy matched measurement; other magnets' are untested."}, "notes": ["The slab was started in the crystal's magnetic order, and no other was tried at the face.", "The surface stress is rough: in our test on one face of a metal, it went from 0.8 to 1.9 N/m with the mesh and the thickness.", "The moments are sizes, for each element's outermost atoms, however deep those lie. Each is within a sphere whose radius is about 0.4 of its atom's shortest bond, so a change in that bond at the face changes the value by that alone.", "The cut leaves half of one plane on each side, and a face that ends in a whole plane can have very different values.", "The cut breaks 19.7 Pd–Pd (2.82 to 2.90 Å) and 19.7 Pd–Se (2.49 to 2.67 Å) bonds per nm², for the two new faces together.", "The slab is bare and stoichiometric. A learned potential (PET-OMat) chose its cut and starting positions, from which r²SCAN relaxed it. A reconstruction may have been missed, and no other thickness was tried.", "The remaining notes are on the crystal's structure and ground state.", "r²SCAN can give a metal moments that are too large, or that the real one lacks, and can choose the wrong order.", "r²SCAN puts the magnetic metals Cr, Fe and Co too low in energy beside many of their compounds, so this crystal's energy above the hull may be too high."], "caution": "Some of these results are doubtful; see the notes after them.", "structure": {"cell": {"a": 6.036, "b": 10.611, "c": 5}, "sites": [["Co", "4a", 0, 0, 0.25], ["Pd", "8j", 0.122, 0.3868, 0], ["Se", "8j", 0.2122, 0.141, 0]], "relaxed_in": "r²SCAN", "starting_structure": "a calculated one from the Materials Project", "slab": {"atoms": 40, "thickness_A": 10.5, "surface_cell": {"a": 6.59, "b": 9.67, "gamma": 73.1}}}, "values": {"surface_energy_J_per_m2": 0.83, "work_function_eV": 4.73, "tensile_surface_stress_averaged_over_directions_N_per_m": 0.7, "outer_atoms_move_out_from_slab_middle_A": {"Pd": -0.5}, "moment_within_spheres_of_topmost_atoms_μB": {"Co": 1.75}, "their_moment_within_spheres_in_the_crystal_μB": {"Co": 1.02}}, "ground_state": {"method": "r²SCAN", "program": "dft", "energy_above_hull_meV_per_atom": 62, "magnetic_order": "antiferromagnetic"}, "notes_on_the_results": {"notes": ["Relaxing moves Pd atoms by up to 1.1 Å, so the values are of a face that has rearranged, and may no longer end as it was cut.", "Another cut of this face gives 0.91 J/m², as the mean of its two sides.", "Another cut of this face gives 0.89 J/m², as the mean of its two sides.", "The remaining notes are on the crystal's structure and ground state.", "A non-collinear magnetic order, of which none was calculated, is likely to be lower.", "In its magnetic order, a distortion shifts atoms by up to 0.01 Å, which is averaged out in the structure that is given."]}, "run_times": {"this_property": ["The learned potential PET-OMat, first guess at the structure, which DFT may not use (20 atoms): 12 s on 4 vCPUs (AMD EPYC).", "The learned potential PET-OMat, screening and relaxations of candidate slabs, 3 runs (at most 96 atoms): from 96 s (1 face) to 4.2 min (9 faces) on 16 vCPUs (AMD EPYC), summing to 7.5 min.", "r²SCAN relaxation in a fixed cell, 5 runs (spin-polarised, cell with vacuum): from 1.8 min (40 atoms, 25 k-points, 5 steps) to 31 min (40 atoms, 36 k-points, 10 steps) on 16 vCPUs (AMD EPYC), summing to 62 min.", "r²SCAN single point, 9 runs (spin-polarised): from 2.1 min (40 atoms, 49 k-points, cell with vacuum) to 13 min (80 atoms, 30 k-points, cell with vacuum) on 16 vCPUs (AMD EPYC), summing to 45 min.", "Together these used 31 vCPU-hours.", "These runs were for 5 cuts of its faces together."]}}